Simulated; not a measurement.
{"formula": "CsGdO2", "space_group": "R-3m", "property": "relaxed structure and formation energy", "method": {"name": "r²SCAN", "program": "dft", "known_error": "On oxides and halides in our tests, it missed measured formation enthalpies by 0.07 eV per atom and volumes by 1% on average. Its competing phases and elements may have used any of our builds. Put on one zero, their energies agreed within 0.13 meV per atom in nine of ten, but about one magnetic run in fifty ended in another state."}, "notes": ["A learned potential took the relaxation's first steps, and DFT finished it. No distortion of lower symmetry was looked for, except any that an order of spins or orbitals brings, so the crystal may be unstable against one.", "The hull is built from a list of measured and predicted phases of these elements, in the same method. Most of those were relaxed by a learned potential and then loosely by DFT, which in a few left the potential's cell as it was.", "The formation energy is relative to bcc Cs, ferromagnetic hcp Gd and O₂ molecules.", "Its gap is called direct or indirect in the zone of the magnetic cell, which is twice as large as the crystal's primitive cell and folds its bands.", "The gap in r²SCAN is typically 20 to 30% too narrow, by our tests.", "r²SCAN can choose the wrong magnetic order, or give one to a crystal that really has none."], "structure": {"cell": {"a": 3.588, "c": 20.594}, "sites": [["Cs", "3a", 0, 0, 0], ["Gd", "3b", 0, 0, 0.5], ["O", "6c", 0, 0, 0.2221]], "relaxed_in": "r²SCAN", "before_relaxation": {"source": "a calculated one from the Alexandria database", "space_group": "R-3m", "cell": {"a": 3.615, "c": 20.732}, "sites": [["Cs", "3a", 0, 0, 0], ["Gd", "3b", 0, 0, 0.5], ["O", "6c", 0, 0, 0.2221]]}}, "values": {"formation_energy_eV_per_atom": -2.805, "energy_above_hull_meV_per_atom": 0, "cohesive_energy_eV_per_atom": 5.4, "band_gap_eV": 2.94, "gap_is_direct": false, "least_direct_gap_eV": 3.02, "density_g_per_cm3": 6.99, "volume_Å3_per_atom": 19.13, "magnetic_order": "antiferromagnetic", "kind_of_order_is_decided_in_this_method": true, "net_moment_μB_per_formula_unit": 0.0, "dimensions_of_bonding": 3, "is_polar": false, "nearest_neighbours_Å": {"Gd–O": 2.37, "Cs–O": 3.09}, "neighbours": {"Cs": "6 O at 3.09 Å", "Gd": "6 O at 2.37 Å [GdO₆ octahedron, angles 81 to 99°]", "O": "3 Gd at 2.37 Å and 3 Cs at 3.09 Å"}, "shortest_distances_of_other_pairs_Å": {"Cs–Cs": 3.59, "Gd–Gd": 3.59}, "lowest_mixture_of_other_formulas": [{"formula": "CsGd3O5", "space_group": "Pnma", "share_of_atoms": 0.643, "formation_energy_eV_per_atom": -3.295, "structure_is_by_analogy": true}, {"formula": "Cs5GdO4", "space_group": "Cm", "share_of_atoms": 0.357, "formation_energy_eV_per_atom": -1.797, "structure_is_from": "our own calculations"}], "energy_above_that_mixture_meV_per_atom": -45}, "notes_on_the_results": {"notes": ["Through its 6 O, Gd shares edges with 6 Gd. That count leaves out Cs.", "Another structure of this formula, one from the Materials Project in space group P6_3/mmc, lies 4 meV per atom below the crystal, which counts as a tie, and has nearly the same volume.", "The relaxed crystal is itself among the listed phases, one built by analogy with a form of RbGdO₂."]}, "run_times": {"relaxation_and_ground_state": ["The learned potential PET-OMat, first guess at the structure, which DFT may not use (4 atoms): 8 s on 4 vCPUs (AMD EPYC).", "r²SCAN single point, 9 runs (spin-polarised): from 8 s (4 atoms, 200 k-points, light settings) to 19 s (4 atoms, 784 k-points) on 4 vCPUs (Intel Xeon), summing to 1.8 min.", "r²SCAN single point, 3 runs (spin-polarised): from 8 s (16 atoms, 64 k-points, light settings) to 11 s (8 atoms, 392 k-points) on 16 vCPUs, summing to 29 s.", "r²SCAN relaxation (4 atoms, 196 k-points, spin-polarised, 6 steps): 15 s on 4 vCPUs (Intel Xeon).", "r²SCAN single point with band energies, 3 runs (8 atoms, 392 k-points, spin-polarised): from 8 s (bands at 57 k-points) to 17 s (bands at 25 k-points) on 16 vCPUs, summing to 35 s.", "Together these used 26 vCPU-minutes."]}}